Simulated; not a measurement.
{"formula": "C14H20Co3N22O10", "space_group": "P-1", "property": "band gap", "method": {"name": "HSE06, without phonons or spin–orbit coupling", "program": "dft", "known_error": "In our tests on 44 magnetic insulators of 3d metals, HSE06 missed the measured gap, mostly an edge of absorption, by 0.7 eV on average, and was usually too wide."}, "notes": ["The least direct gap is taken within one spin.", "Excitations within a partly filled d shell can absorb light far below this gap.", "Coordinates of k are in the reciprocal axes of the conventional cell.", "The remaining notes are on the crystal's structure and ground state.", "r²SCAN makes azides too stable beside N₂. So an azide can seem stable though the real one would release energy by giving off N₂.", "r²SCAN+rVV10 can choose the wrong magnetic order, or give one to a crystal that really has none."], "caution": "The crystal's structure or ground state is in some doubt; see the notes after the results.", "structure": {"cell": {"a": 8.593, "b": 8.887, "c": 11.675, "alpha": 103.5, "beta": 99.23, "gamma": 116.98}, "sites": [["Co", "1a", 0, 0, 0], ["Co", "2i", 0.1167, 0.8846, 0.2449], ["C", "2i", 0.0474, 0.8763, 0.7516], ["C", "2i", 0.0615, 0.7243, 0.6695], ["C", "2i", 0.1224, 0.8127, 0.4854], ["C", "2i", 0.2354, 0.4893, 0.9415], ["C", "2i", 0.4218, 0.8124, 0.221], ["C", "2i", 0.4306, 0.2697, 0.4288], ["C", "2i", 0.4938, 0.7166, 0.1373], ["O", "2i", -0.0025, 0.0332, 0.2985], ["O", "2i", 0.0829, 0.8919, 0.8635], ["O", "2i", 0.2513, 0.7429, 0.1984], ["O", "2i", 0.3562, 0.08, 0.3957], ["O", "2i", 0.4548, 0.0431, 0.6962], ["N", "2i", 0.0208, 0.7074, 0.5404], ["N", "2i", 0.0247, 0.7525, 0.3684], ["N", "2i", 0.119, 0.3145, 0.9056], ["N", "2i", 0.14, 0.3902, 0.6465], ["N", "2i", 0.1435, 0.4184, 0.5433], ["N", "2i", 0.1648, 0.2621, -0.0012], ["N", "2i", 0.2101, 0.0248, 0.1294], ["N", "2i", 0.303, 0.3957, 0.0886], ["N", "2i", 0.3503, 0.5394, 0.0532], ["N", "2i", 0.3637, 0.0926, 0.1227], ["N", "2i", 0.4897, 0.842, 0.8842], ["H", "2i", 0.0367, 0.4028, 0.324], ["H", "2i", 0.1996, 0.7487, 0.7032], ["H", "2i", 0.2437, 0.5779, 0.8904], ["H", "2i", 0.2585, 0.9279, 0.5306], ["H", "2i", 0.3258, 0.2981, 0.4499], ["H", "2i", 0.4027, 0.2971, 0.8063], ["H", "2i", 0.4464, 0.048, 0.3706], ["H", "2i", 0.4488, 0.6586, 0.4892], ["H", "2i", 0.4442, 0.2009, 0.9169], ["H", "2i", 0.47, 0.3167, 0.3537]], "relaxed_in": "r²SCAN+rVV10", "starting_structure": "a measured one from the Crystallography Open Database"}, "values": {"band_gap_eV": 3.77, "gap_type": "between opposite spins", "valence_top_at": "zone-boundary point k = (0.5, −0.5, 0)", "conduction_bottom_at": "Γ", "least_direct_gap_eV": 3.94, "least_direct_gap_at": "zone-boundary point k = (0.5, −0.5, 0)"}, "ground_state": {"method": "r²SCAN+rVV10", "program": "dft", "energy_above_hull_meV_per_atom": 296, "band_gap_eV": 1.48, "magnetic_order": "ferromagnetic", "kind_of_order_is_decided_in_this_method": false}, "notes_on_the_results": {"notes": ["The valence top is in the majority spin, and the conduction bottom in the other.", "The remaining notes are on the crystal's structure and ground state.", "The magnetic order is undecided, since the lowest states are too close to rank with confidence."]}, "run_times": {"this_property": ["HSE06 single point with band energies (69 atoms, 12 k-points, bands at 6 k-points, spin-polarised): 2.1 min on 32 vCPUs (AMD EPYC)."]}}